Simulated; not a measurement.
{"material": "amorphous CaZrO₃ on Ge", "family": "amorphous insulators on silicon, germanium and other cubic channels", "design": {"channel": "Ge", "host": "Ca", "guest": "Zr", "share": 0.5, "nitrogen": 0}, "what": "one periodic stack of amorphous CaZrO₃ and Ge(001), with two interfaces", "formula": "Ca25Zr25Ge88O91", "method": "A stack is periodic, with two abrupt interfaces on Ge(001), and has no native oxide, interlayer, hydrogen or fixed charge. The insulator has just enough extra anions to take the electrons of the faces' cut bonds. The insulator was melted and quenched between the faces by the learned potential PET-MAD, with every mass set to 25 u, under restraints that keep the channel whole, its back bonds free of anions, the anions apart and the film unpolarised. Then r²SCAN relaxed it for up to about eight steps at one k-point, with the channel's inner planes held, and lined up the two sides by the potentials at their atoms. The insulator's edges are medians over 6 cells of the glass alone, which PET-MAD quenched and r²SCAN relaxed. They are from PBE0 with 1/ε∞ of exact exchange, in one snapshot of PET-MAD's zero-point and 300 K vibrations. The channel's edges are HSE06's at r²SCAN's lattice, with the valence edge raised as spin–orbit coupling raises r²SCAN's. The code is our DFT code, but for the channel's lattice and spin–orbit shift and the glass's ε∞, which are VASP's.", "check_against_measurements": {"summary": "This method failed its check, against internal photoemission from one group on 12 channels and photoemission from seven groups on silicon. Between channels, a change in the insulator's conduction edge over the channel's valence edge was 0.68 eV off (root mean square), where 0.5 was allowed and predicting no change gives 0.70. A change of insulator was 0.69 eV off for electrons, against 0.64, and 0.87 for holes, against 0.92. Without silica, both were about twice as far off as predicting no change. Against internal photoemission, the conduction edges of insulators other than silica lay 0.5 eV too low on silicon, on average, and 0.5 eV too high on germanium. Barriers for holes were 0.7 eV too high on average, and Al₂O₃'s and HfO₂'s on silicon 0.9 to 2.3 eV too high. Nine of the alloy channels weren't compared, SiGe among them. The channel's gap, which the barrier for electrons subtracts, is unchecked, as are the density, the permittivity and the bonds.", "properties": {}}, "caveats": ["The potential feels no long-range field, and it sets where the ions near the interface end up, and so the interface's dipole. Melting eight pairs again in r²SCAN moved their mean barriers by up to 0.7 eV, and the standard errors leave that out.", "A stack has a gap if r²SCAN gives it over 0.3 eV at its one k-point. The others are averaged in, and the mean is unsound if they are the majority.", "By our own rule, a cell is partly crystallised if its cations' strongest Bragg peak is over half a perfect crystal's. Glassy ones have 0.15 to 0.4 of it, and some lie between.", "The hybrid's gaps of these glasses can miss those of real films by about 2 eV either way. Silica's is 9.9 eV against a measured 8.9 (Afanas'ev and Stesmans, 2000)."], "this_stack": {"electron_barrier_ev": 1.998, "hole_barrier_ev": 3.237, "r2scan_gap_at_one_k_point_ev": 0.878}, "mean_of_all_stacks": {"electron_barrier_ev": 2.58, "hole_barrier_ev": 2.653, "percent_with_a_gap": 100.0}, "partly_crystallised": false, "strongest_bragg_peak_of_the_cations": 0.223, "mean_atom_of_the_channel_faces": {"bonds_to_insulator_anions": 2.062, "bonds_to_insulator_cations": 0.0, "bonds_along_the_face": 0.0, "share_with_under_four_bonds": 0.0}, "largest_force_left_ev_angstrom": 0.098, "quench_ps": 13.8, "structure_from_learned_potential": {"lattice_angstrom": [[11.361, 0.0, 0.0], [0.0, 11.361, 0.0], [0.0, 0.0, 33.211]], "sites_fractional": [["Ge", 0.0276, 0.0089, 0.4252], ["Ge", 0.2224, 0.2429, 0.4331], ["Ge", 0.9903, 0.4854, 0.4366], ["Ge", 0.2656, 0.7603, 0.4223], ["Ge", 0.4907, 0.9746, 0.4268], ["Ge", 0.79, 0.2593, 0.435], ["Ge", 0.5186, 0.5331, 0.4314], ["Ge", 0.752, 0.73, 0.429], ["Ge", 0.122, 0.3781, 0.3871], ["Ge", 0.3733, 0.1297, 0.3912], ["Ge", 0.1328, 0.8756, 0.3813], ["Ge", 0.3829, 0.6234, 0.3818], ["Ge", 0.6321, 0.372, 0.3943], ["Ge", 0.8839, 0.126, 0.3853], ["Ge", 0.6362, 0.8724, 0.3846], ["Ge", 0.8831, 0.6153, 0.3872], ["Ge", 0.0024, 0.2539, 0.3423], ["Ge", 0.2571, 0.0073, 0.3425], ["Ge", 0.9992, 0.7481, 0.3432], ["Ge", 0.2496, 0.4989, 0.3431], ["Ge", 0.5023, 0.2529, 0.3473], ["Ge", 0.7544, 0.0034, 0.343], ["Ge", 0.506, 0.7531, 0.3412], ["Ge", 0.7494, 0.4957, 0.345], ["Ge", 0.125, 0.125, 0.2993], ["Ge", 0.375, 0.375, 0.2993], ["Ge", 0.125, 0.625, 0.2993], ["Ge", 0.375, 0.875, 0.2993], ["Ge", 0.625, 0.125, 0.2993], ["Ge", 0.875, 0.375, 0.2993], ["Ge", 0.625, 0.625, 0.2993], ["Ge", 0.875, 0.875, 0.2993], ["Ge", 0.0, 0.0, 0.2566], ["Ge", 0.25, 0.25, 0.2566], ["Ge", 0.0, 0.5, 0.2566], ["Ge", 0.25, 0.75, 0.2566], ["Ge", 0.5, 0.0, 0.2566], ["Ge", 0.75, 0.25, 0.2566], ["Ge", 0.5, 0.5, 0.2566], ["Ge", 0.75, 0.75, 0.2566], ["Ge", 0.125, 0.375, 0.2138], ["Ge", 0.375, 0.125, 0.2138], ["Ge", 0.125, 0.875, 0.2138], ["Ge", 0.375, 0.625, 0.2138], ["Ge", 0.625, 0.375, 0.2138], ["Ge", 0.875, 0.125, 0.2138], ["Ge", 0.625, 0.875, 0.2138], ["Ge", 0.875, 0.625, 0.2138], ["Ge", 0.0, 0.25, 0.171], ["Ge", 0.25, 0.0, 0.171], ["Ge", 0.0, 0.75, 0.171], ["Ge", 0.25, 0.5, 0.171], ["Ge", 0.5, 0.25, 0.171], ["Ge", 0.75, 0.0, 0.171], ["Ge", 0.5, 0.75, 0.171], ["Ge", 0.75, 0.5, 0.171], ["Ge", 0.125, 0.125, 0.1283], ["Ge", 0.375, 0.375, 0.1283], ["Ge", 0.125, 0.625, 0.1283], ["Ge", 0.375, 0.875, 0.1283], ["Ge", 0.625, 0.125, 0.1283], ["Ge", 0.875, 0.375, 0.1283], ["Ge", 0.625, 0.625, 0.1283], ["Ge", 0.875, 0.875, 0.1283], ["Ge", 0.9992, 0.0011, 0.0809], ["Ge", 0.2446, 0.2567, 0.0867], ["Ge", 0.0006, 0.498, 0.0845], ["Ge", 0.2512, 0.7556, 0.0833], ["Ge", 0.4944, 0.0015, 0.0859], ["Ge", 0.7566, 0.2498, 0.0811], ["Ge", 0.5036, 0.4971, 0.0865], ["Ge", 0.7508, 0.752, 0.0842], ["Ge", 0.1191, 0.3684, 0.0406], ["Ge", 0.3731, 0.1381, 0.0462], ["Ge", 0.1304, 0.8819, 0.0359], ["Ge", 0.3837, 0.6238, 0.0455], ["Ge", 0.6318, 0.3875, 0.0404], ["Ge", 0.883, 0.1275, 0.033], ["Ge", 0.6175, 0.8758, 0.0433], ["Ge", 0.8847, 0.631, 0.0415], ["Ge", 0.0316, 0.2355, 0.9826], ["Ge", 0.2516, 0.0314, 0.9973], ["Ge", 0.0274, 0.7275, 0.9936], ["Ge", 0.2381, 0.5187, 0.0055], ["Ge", 0.5094, 0.249, 0.0032], ["Ge", 0.7161, 0.017, 0.9993], ["Ge", 0.5264, 0.7206, 0.9994], ["Ge", 0.7483, 0.5264, 0.9971], ["O", 0.1822, 0.1468, 0.8787], ["Ca", 0.0295, 0.758, 0.4998], ["O", 0.3599, 0.0976, 0.8026], ["O", 0.38, 0.8614, 0.4387], ["Zr", 0.8183, 0.9493, 0.8518], ["O", 0.2899, 0.807, 0.7179], ["Zr", 0.3971, 0.5738, 0.9182], ["Ca", 0.9635, 0.5963, 0.7049], ["Ca", 0.8059, 0.9396, 0.5962], ["O", 0.9831, 0.4547, 0.754], ["O", 0.6798, 0.481, 0.7534], ["O", 0.4509, 0.2571, 0.9551], ["O", 0.2154, 0.5072, 0.5764], ["O", 0.4415, 0.5475, 0.4766], ["Ca", 0.3031, 0.5678, 0.831], ["Zr", 0.5453, 0.3623, 0.7628], ["Ca", 0.0282, 0.4356, 0.5481], ["O", 0.2733, 0.5974, 0.754], ["O", 0.6642, 0.6538, 0.979], ["Ca", 0.8433, 0.9143, 0.6983], ["O", 0.1652, 0.5121, 0.6881], ["O", 0.8461, 0.3815, 0.6857], ["O", 0.0886, 0.369, 0.9515], ["O", 0.6316, 0.7981, 0.5303], ["Zr", 0.5591, 0.5745, 0.6472], ["O", 0.0233, 0.402, 0.6202], ["Zr", 0.0677, 0.7319, 0.886], ["Zr", 0.5336, 0.3689, 0.8751], ["Ca", 0.7951, 0.2492, 0.5483], ["O", 0.3712, 0.0555, 0.6965], ["O", 0.9908, 0.5542, 0.8833], ["Zr", 0.699, 0.2462, 0.6648], ["Ca", 0.6975, 0.555, 0.8195], ["O", 0.9999, 0.2486, 0.5534], ["Zr", 0.036, 0.0693, 0.9007], ["Ca", 0.4787, 0.7588, 0.489], ["O", 0.1101, 0.6768, 0.8187], ["O", 0.1438, 0.6275, 0.9836], ["O", 0.9746, 0.7445, 0.943], ["O", 0.2121, 0.7079, 0.4681], ["O", 0.3188, 0.4745, 0.9628], ["O", 0.821, 0.7425, 0.7367], ["O", 0.1277, 0.2022, 0.7727], ["Ca", 0.5505, 0.99, 0.6642], ["O", 0.8138, 0.2609, 0.6172], ["Zr", 0.2075, 0.7578, 0.7731], ["O", 0.9498, 0.207, 0.9346], ["O", 0.1361, 0.9047, 0.8939], ["O", 0.0384, 0.5377, 0.4845], ["Zr", 0.6432, 0.7087, 0.7302], ["Zr", 0.0081, 0.7427, 0.6083], ["Ca", 0.1752, 0.4004, 0.7468], ["Ca", 0.7452, 0.951, 0.4969], ["O", 0.6886, 0.8268, 0.8653], ["O", 0.9548, 0.0951, 0.8446], ["Zr", 0.9392, 0.7768, 0.7859], ["O", 0.4432, 0.7244, 0.9543], ["O", 0.3937, 0.3294, 0.7301], ["Ca", 0.2562, 0.5183, 0.4932], ["O", 0.7357, 0.0739, 0.6764], ["Zr", 0.3766, 0.2185, 0.6826], ["O", 0.5258, 0.2013, 0.6531], ["Ca", 0.1293, 0.8909, 0.6887], ["O", 0.8335, 0.4648, 0.5647], ["O", 0.8799, 0.6229, 0.8055], ["O", 0.356, 0.5233, 0.6416], ["O", 0.7124, 0.0961, 0.8454], ["O", 0.8941, 0.7716, 0.5641], ["O", 0.0552, 0.7505, 0.736], ["Zr", 0.8259, 0.3662, 0.7469], ["O", 0.6684, 0.2676, 0.7251], ["O", 0.2323, 0.2662, 0.6495], ["O", 0.9267, 0.61, 0.6367], ["O", 0.1468, 0.1274, 0.9678], ["O", 0.6814, 0.9464, 0.9537], ["Ca", 0.2388, 0.2541, 0.8269], ["O", 0.8359, 0.0533, 0.5472], ["O", 0.4496, 0.6813, 0.8678], ["O", 0.1349, 0.7349, 0.5645], ["O", 0.6139, 0.9249, 0.6074], ["Ca", 0.2754, 0.2924, 0.9275], ["O", 0.4843, 0.6164, 0.7051], ["O", 0.968, 0.3348, 0.8622], ["Zr", 0.3099, 0.6396, 0.6939], ["O", 0.5674, 0.9561, 0.7967], ["Zr", 0.5286, 0.8077, 0.8354], ["O", 0.8577, 0.1989, 0.7746], ["Ca", 0.33, 0.8434, 0.9154], ["O", 0.7857, 0.1786, 0.4798], ["Ca", 0.2455, 0.9757, 0.8388], ["Zr", 0.5103, 0.0928, 0.8318], ["Ca", 0.5178, 0.0705, 0.9315], ["Ca", 0.417, 0.942, 0.7516], ["O", 0.3498, 0.4307, 0.8805], ["Ca", 0.0034, 0.2093, 0.6172], ["Zr", 0.8237, 0.2427, 0.8389], ["O", 0.8845, 0.3775, 0.4529], ["O", 0.6042, 0.8739, 0.7164], ["Zr", 0.5448, 0.7847, 0.5825], ["O", 0.4514, 0.9522, 0.871], ["O", 0.4662, 0.2048, 0.8778], ["O", 0.2443, 0.3289, 0.4751], ["O", 0.9655, 0.8856, 0.6409], ["O", 0.1622, 0.4342, 0.8135], ["O", 0.8257, 0.4684, 0.9551], ["O", 0.1106, 0.9211, 0.7891], ["Ca", 0.7721, 0.7919, 0.9296], ["O", 0.5525, 0.498, 0.9144], ["O", 0.001, 0.0225, 0.7171], ["Zr", 0.2837, 0.6714, 0.5932], ["O", 0.6246, 0.6473, 0.4464], ["O", 0.9814, 0.9447, 0.4709], ["O", 0.6322, 0.6352, 0.5941], ["O", 0.5154, 0.4407, 0.8174], ["O", 0.5842, 0.2203, 0.7942], ["O", 0.8881, 0.9632, 0.9063], ["O", 0.1832, 0.7201, 0.6439], ["Zr", 0.9946, 0.4891, 0.8212], ["Zr", 0.1936, 0.4337, 0.6351], ["O", 0.7089, 0.3348, 0.8731], ["O", 0.3472, 0.8207, 0.8045], ["Zr", 0.0135, 0.0747, 0.7734], ["O", 0.3911, 0.7399, 0.551], ["O", 0.8276, 0.4018, 0.8087], ["O", 0.8537, 0.9424, 0.7862], ["O", 0.9416, 0.8111, 0.8484], ["O", 0.6503, 0.4205, 0.6395], ["O", 0.4339, 0.728, 0.6306], ["O", 0.8227, 0.7547, 0.4754], ["Zr", 0.8342, 0.4571, 0.6246], ["Ca", 0.9876, 0.1181, 0.5066], ["Zr", 0.9507, 0.4088, 0.9174], ["O", 0.3491, 0.9901, 0.9593], ["Ca", 0.7002, 0.0761, 0.7603], ["O", 0.6165, 0.1374, 0.99], ["O", 0.6949, 0.6409, 0.6753], ["O", 0.5602, 0.9714, 0.473], ["Ca", 0.7592, 0.6473, 0.5362], ["O", 0.1158, 0.1285, 0.4482], ["O", 0.5956, 0.7036, 0.7901], ["O", 0.2315, 0.6699, 0.8958]]}, "structure_after_r2scan": {"lattice_angstrom": [[11.361, 0.0, 0.0], [0.0, 11.361, 0.0], [0.0, 0.0, 33.211]], "sites_fractional": [["Ge", 0.026, 0.0087, 0.4224], ["Ge", 0.2223, 0.2403, 0.4316], ["Ge", 0.9886, 0.4813, 0.4343], ["Ge", 0.2657, 0.7592, 0.4225], ["Ge", 0.4881, 0.9692, 0.4267], ["Ge", 0.7871, 0.2589, 0.4328], ["Ge", 0.5166, 0.5346, 0.4318], ["Ge", 0.7487, 0.7273, 0.4274], ["Ge", 0.1235, 0.3755, 0.3862], ["Ge", 0.3744, 0.1273, 0.3918], ["Ge", 0.1336, 0.8733, 0.3808], ["Ge", 0.3818, 0.6227, 0.3821], ["Ge", 0.6291, 0.3731, 0.3945], ["Ge", 0.8816, 0.1259, 0.3838], ["Ge", 0.6333, 0.8714, 0.3841], ["Ge", 0.8811, 0.6138, 0.3864], ["Ge", 0.0019, 0.2534, 0.3412], ["Ge", 0.2574, 0.0068, 0.3422], ["Ge", 0.9987, 0.7472, 0.3425], ["Ge", 0.2496, 0.4984, 0.3422], ["Ge", 0.5013, 0.2513, 0.3466], ["Ge", 0.7523, 0.0018, 0.3419], ["Ge", 0.5041, 0.7512, 0.3407], ["Ge", 0.7478, 0.4944, 0.3443], ["Ge", 0.125, 0.125, 0.2993], ["Ge", 0.375, 0.375, 0.2993], ["Ge", 0.125, 0.625, 0.2993], ["Ge", 0.375, 0.875, 0.2993], ["Ge", 0.625, 0.125, 0.2993], ["Ge", 0.875, 0.375, 0.2993], ["Ge", 0.625, 0.625, 0.2993], ["Ge", 0.875, 0.875, 0.2993], ["Ge", 0.0, 0.0, 0.2566], ["Ge", 0.25, 0.25, 0.2566], ["Ge", 0.0, 0.5, 0.2566], ["Ge", 0.25, 0.75, 0.2566], ["Ge", 0.5, 0.0, 0.2566], ["Ge", 0.75, 0.25, 0.2566], ["Ge", 0.5, 0.5, 0.2566], ["Ge", 0.75, 0.75, 0.2566], ["Ge", 0.125, 0.375, 0.2138], ["Ge", 0.375, 0.125, 0.2138], ["Ge", 0.125, 0.875, 0.2138], ["Ge", 0.375, 0.625, 0.2138], ["Ge", 0.625, 0.375, 0.2138], ["Ge", 0.875, 0.125, 0.2138], ["Ge", 0.625, 0.875, 0.2138], ["Ge", 0.875, 0.625, 0.2138], ["Ge", 0.0, 0.25, 0.171], ["Ge", 0.25, 0.0, 0.171], ["Ge", 0.0, 0.75, 0.171], ["Ge", 0.25, 0.5, 0.171], ["Ge", 0.5, 0.25, 0.171], ["Ge", 0.75, 0.0, 0.171], ["Ge", 0.5, 0.75, 0.171], ["Ge", 0.75, 0.5, 0.171], ["Ge", 0.125, 0.125, 0.1283], ["Ge", 0.375, 0.375, 0.1283], ["Ge", 0.125, 0.625, 0.1283], ["Ge", 0.375, 0.875, 0.1283], ["Ge", 0.625, 0.125, 0.1283], ["Ge", 0.875, 0.375, 0.1283], ["Ge", 0.625, 0.625, 0.1283], ["Ge", 0.875, 0.875, 0.1283], ["Ge", 0.9967, 0.0022, 0.0814], ["Ge", 0.2425, 0.2573, 0.0873], ["Ge", 0.9997, 0.4979, 0.0845], ["Ge", 0.2493, 0.756, 0.0836], ["Ge", 0.4948, 0.999, 0.0869], ["Ge", 0.7537, 0.2505, 0.0814], ["Ge", 0.5015, 0.4986, 0.0868], ["Ge", 0.7493, 0.7517, 0.0847], ["Ge", 0.1167, 0.3672, 0.0401], ["Ge", 0.3672, 0.1308, 0.0485], ["Ge", 0.1245, 0.88, 0.0363], ["Ge", 0.3779, 0.6215, 0.0455], ["Ge", 0.625, 0.3848, 0.0404], ["Ge", 0.8765, 0.1263, 0.033], ["Ge", 0.6133, 0.8717, 0.0433], ["Ge", 0.8786, 0.6278, 0.0418], ["Ge", 0.0233, 0.2358, 0.983], ["Ge", 0.244, 0.0303, 0.9985], ["Ge", 0.0202, 0.7246, 0.9943], ["Ge", 0.2331, 0.5168, 0.0052], ["Ge", 0.4994, 0.2421, 0.0062], ["Ge", 0.707, 0.0162, 0.0], ["Ge", 0.5189, 0.7176, 0.9994], ["Ge", 0.7419, 0.5237, 0.9977], ["O", 0.1715, 0.1417, 0.8812], ["Ca", 0.0252, 0.7556, 0.4969], ["O", 0.336, 0.1062, 0.8062], ["O", 0.3796, 0.857, 0.4411], ["Zr", 0.8074, 0.952, 0.8523], ["O", 0.2734, 0.8031, 0.7167], ["Zr", 0.3884, 0.5723, 0.9168], ["Ca", 0.9204, 0.6034, 0.7062], ["Ca", 0.8099, 0.9017, 0.5815], ["O", 0.9713, 0.4583, 0.7527], ["O", 0.6738, 0.4886, 0.7533], ["O", 0.4279, 0.2464, 0.9603], ["O", 0.2053, 0.5184, 0.5733], ["O", 0.4405, 0.547, 0.4772], ["Ca", 0.3041, 0.5603, 0.8278], ["Zr", 0.5325, 0.3707, 0.7615], ["Ca", 0.0187, 0.4337, 0.5447], ["O", 0.2643, 0.5945, 0.7531], ["O", 0.6564, 0.6509, 0.98], ["Ca", 0.8136, 0.9076, 0.6861], ["O", 0.1726, 0.5025, 0.6852], ["O", 0.8388, 0.3779, 0.686], ["O", 0.0772, 0.3683, 0.9508], ["O", 0.6535, 0.8112, 0.5371], ["Zr", 0.5569, 0.5666, 0.6473], ["O", 0.0221, 0.3947, 0.617], ["Zr", 0.0573, 0.7283, 0.8854], ["Zr", 0.5304, 0.3707, 0.8724], ["Ca", 0.7887, 0.2383, 0.5482], ["O", 0.3645, 0.061, 0.6957], ["O", 0.9743, 0.5545, 0.8823], ["Zr", 0.6936, 0.2446, 0.6663], ["Ca", 0.6906, 0.5614, 0.8186], ["O", 0.9918, 0.2466, 0.5504], ["Zr", 0.0253, 0.0658, 0.9027], ["Ca", 0.492, 0.7674, 0.4911], ["O", 0.1011, 0.6731, 0.8194], ["O", 0.1387, 0.6276, 0.9851], ["O", 0.9667, 0.7415, 0.9438], ["O", 0.2049, 0.7048, 0.4669], ["O", 0.3101, 0.4746, 0.9615], ["O", 0.8023, 0.7568, 0.7354], ["O", 0.1035, 0.1993, 0.7681], ["Ca", 0.5392, 0.9891, 0.6643], ["O", 0.8124, 0.2503, 0.6186], ["Zr", 0.1933, 0.7501, 0.7719], ["O", 0.9404, 0.2041, 0.9355], ["O", 0.1243, 0.9004, 0.8942], ["O", 0.0337, 0.5351, 0.4824], ["Zr", 0.6253, 0.7094, 0.7304], ["Zr", 0.0167, 0.7271, 0.6067], ["Ca", 0.162, 0.4005, 0.7441], ["Ca", 0.7531, 0.9588, 0.489], ["O", 0.6749, 0.8307, 0.8653], ["O", 0.9449, 0.0956, 0.8468], ["Zr", 0.9251, 0.7847, 0.7843], ["O", 0.4363, 0.7203, 0.9542], ["O", 0.3848, 0.3329, 0.7274], ["Ca", 0.2525, 0.5165, 0.4913], ["O", 0.7133, 0.0777, 0.6861], ["Zr", 0.3719, 0.2223, 0.6799], ["O", 0.5222, 0.2008, 0.6511], ["Ca", 0.1084, 0.879, 0.6878], ["O", 0.8248, 0.4542, 0.5637], ["O", 0.8708, 0.6268, 0.8021], ["O", 0.3574, 0.5277, 0.6367], ["O", 0.7025, 0.0987, 0.8434], ["O", 0.9111, 0.7343, 0.5582], ["O", 0.0398, 0.7418, 0.7355], ["Zr", 0.8153, 0.3668, 0.7475], ["O", 0.6546, 0.2772, 0.7259], ["O", 0.2346, 0.267, 0.6434], ["O", 0.9246, 0.5997, 0.6368], ["O", 0.138, 0.1252, 0.9697], ["O", 0.6711, 0.9455, 0.9546], ["Ca", 0.1927, 0.2482, 0.8263], ["O", 0.84, 0.0463, 0.5428], ["O", 0.4372, 0.6844, 0.8674], ["O", 0.1502, 0.7566, 0.5658], ["O", 0.6488, 0.8984, 0.6196], ["Ca", 0.2667, 0.2917, 0.9269], ["O", 0.4763, 0.606, 0.7046], ["O", 0.9681, 0.3343, 0.8604], ["Zr", 0.3026, 0.6363, 0.6923], ["O", 0.5464, 0.9625, 0.7963], ["Zr", 0.5148, 0.813, 0.8355], ["O", 0.8445, 0.1986, 0.7743], ["Ca", 0.3179, 0.8413, 0.9162], ["O", 0.7794, 0.1775, 0.4778], ["Ca", 0.2282, 0.9713, 0.8383], ["Zr", 0.4904, 0.0983, 0.832], ["Ca", 0.5071, 0.0696, 0.933], ["Ca", 0.3988, 0.9407, 0.75], ["O", 0.3449, 0.4286, 0.8794], ["Ca", 0.0051, 0.2018, 0.6132], ["Zr", 0.8179, 0.2423, 0.8385], ["O", 0.8876, 0.37, 0.4514], ["O", 0.5731, 0.8688, 0.7164], ["Zr", 0.5553, 0.7827, 0.5871], ["O", 0.4348, 0.954, 0.8709], ["O", 0.4736, 0.2054, 0.8814], ["O", 0.2403, 0.3255, 0.4742], ["O", 0.9582, 0.8689, 0.6351], ["O", 0.1524, 0.4348, 0.811], ["O", 0.8185, 0.4665, 0.9557], ["O", 0.0918, 0.9184, 0.7861], ["Ca", 0.7635, 0.7929, 0.9298], ["O", 0.5456, 0.4966, 0.9125], ["O", 0.9765, 0.0104, 0.713], ["Zr", 0.2901, 0.6785, 0.5917], ["O", 0.6247, 0.6454, 0.4482], ["O", 0.9734, 0.9463, 0.4678], ["O", 0.6249, 0.625, 0.593], ["O", 0.5067, 0.4521, 0.8161], ["O", 0.5611, 0.2294, 0.795], ["O", 0.8767, 0.9597, 0.9073], ["O", 0.1798, 0.7107, 0.6433], ["Zr", 0.9867, 0.4941, 0.8198], ["Zr", 0.193, 0.4354, 0.6307], ["O", 0.7087, 0.3381, 0.8735], ["O", 0.33, 0.8208, 0.8031], ["Zr", 0.9924, 0.0686, 0.7683], ["O", 0.4062, 0.7464, 0.5519], ["O", 0.8202, 0.4039, 0.8089], ["O", 0.8404, 0.9488, 0.7876], ["O", 0.9293, 0.8114, 0.8472], ["O", 0.65, 0.4177, 0.6395], ["O", 0.4311, 0.7394, 0.632], ["O", 0.8188, 0.7553, 0.4737], ["Zr", 0.8369, 0.4458, 0.6237], ["Ca", 0.9857, 0.123, 0.5018], ["Zr", 0.9394, 0.4058, 0.9163], ["O", 0.3392, 0.9843, 0.9607], ["Ca", 0.685, 0.0766, 0.7602], ["O", 0.6115, 0.1389, 0.9904], ["O", 0.688, 0.6426, 0.6758], ["O", 0.5603, 0.964, 0.4729], ["Ca", 0.756, 0.635, 0.5332], ["O", 0.1155, 0.1257, 0.4459], ["O", 0.5823, 0.7078, 0.7904], ["O", 0.2195, 0.6672, 0.897]]}, "definitions": "The barrier for holes is the channel's valence edge less the insulator's, and that for electrons is the insulator's conduction edge less the channel's. By our own rule, the glass's valence edge passes over one filled level for every 20 anions, which in oxides usually puts it 0.2 to 0.7 eV under the highest, and with nitrogen can put it further. Its conduction edge passes over up to as many empty levels that are spread over fewer than ten atoms.", "run_times": ["r²SCAN and HSE06 on the channel's crystal in our DFT code (8 atoms): 44 s on 16 vCPUs (Intel Xeon).", "melt, quench and vibrations of the glass with PET-MAD, 6 runs (105 atoms): 1,659 to 1,747 s each on 4 vCPUs (AMD EPYC).", "r²SCAN relaxation of the glass in our DFT code, 6 runs (105 atoms): 138 to 1,186 s each on 16 vCPUs (AMD EPYC, Intel Xeon).", "levels of the glass in our DFT code, once with HSE06 and twice with dielectric-dependent PBE0, 6 runs (105 atoms): 215 to 471 s each on 16 vCPUs (AMD EPYC, Intel Xeon).", "melt and quench of the insulator on the channel with PET-MAD, 10 runs (229 atoms): 800 to 1,301 s each on 16 vCPUs (AMD EPYC, Intel Xeon).", "r²SCAN relaxation of the stack in our DFT code, 10 runs (229 atoms): 224 to 701 s each on 16 vCPUs (AMD EPYC, Intel Xeon)."]}